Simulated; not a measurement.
{"formula": "KNaTe", "space_group": "Pnma", "property": "band gap", "method": {"name": "HSE06, without phonons or spin–orbit coupling, but for the values that name the coupling", "program": "dft", "known_error": "In our tests on 150 semiconductors to which it gave 1 to 4 eV, HSE06 missed the measured gap by 0.3 eV on average, and was up to about 1 eV too narrow in ionic ones."}, "notes": ["The change that spin–orbit coupling makes to the gap is from HSE06 made self-consistent with it.", "In our tests on 16 gaps under 4 eV, HSE06 with the coupling was 0.2 eV narrower than measured on average, and it can be 1 eV narrower in an ionic crystal."], "structure": {"cell": {"a": 8.491, "b": 5.106, "c": 9.186}, "sites": [["K", "4c", 0.0113, 0.25, 0.1892], ["Na", "4c", 0.1473, 0.25, 0.5747], ["Te", "4c", 0.2767, 0.25, 0.8952]], "relaxed_in": "r²SCAN+rVV10", "starting_structure": "a measured one from the Crystallography Open Database"}, "values": {"band_gap_eV": 2.89, "gap_type": "direct", "valence_top_at": "Γ", "conduction_bottom_at": "Γ", "least_direct_gap_eV": 2.89, "band_gap_with_spin_orbit_eV": 2.67, "least_direct_gap_with_spin_orbit_eV": 2.67}, "ground_state": {"method": "r²SCAN+rVV10", "program": "dft", "energy_above_hull_meV_per_atom": 0, "band_gap_eV": 2.66, "band_gap_with_spin_orbit_eV": 2.46, "magnetic_order": "none"}, "notes_on_the_results": {"notes": ["The remaining notes are on the crystal's structure and ground state.", "An estimate puts this formula's other structure higher. It rests on a stored DFT result in the DFT code's r²SCAN, shifted by a fit to the scale of the DFT code's r²SCAN+rVV10. Only the shift depends on a structure that a learned potential relaxed."]}, "run_times": {"this_property": ["HSE06 single point, 2 runs (12 atoms): 35 s (8 k-points) and 1.8 min (45 k-points) on 16 vCPUs (AMD EPYC).", "HSE06+SOC single point (12 atoms, 8 k-points): 4.8 min on 16 vCPUs (AMD EPYC).", "Together these used 1.9 vCPU-hours."]}}